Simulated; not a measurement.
{"material": "amorphous Si₅₂H₃₈O₁₀ at 1.826 g/cm³", "family": "covalent amorphous films", "design": {"base": "Si", "second": "H", "second_percent": 38, "third": "O", "third_percent": 10, "fourth": null, "fourth_percent": 0, "packing": 85}, "nominal_atomic_percent": {"H": 38.0, "O": 10.0, "Si": 52.0}, "method": "One cell of this glass, which learned potentials quenched from the melt and DFT then relaxed. One cell's values scatter about the glass's. Springs hindered gas molecules from forming while it was hot, and O from bonding to C or H. The density is an input. So fast a quench leaves far more dangling bonds than a real film has, and the composition may really crystallise or unmix. VASP then calculated the cells in r²SCAN+rVV10 at one k-point, without spin. A cell counts as relaxed if no force is over 0.15 eV/Å. A learned potential proposes how the ions follow a strain or a field, and directions in which it slides are pinned. That can leave one cell's modulus a fifth too high. The moduli are Voigt's averages, an upper bound. Neighbours are counted within 0.4 Å of the sum of their covalent radii but not across four-membered rings, and their means are over the atoms other than hydrogen. The mean bond length averages each kind of bond's median, and leaves out bonds to hydrogen. The formation energy is from the elements' crystals and molecules, whose runs had their own cutoff and k-meshes, with no correction. The electrons' responses are plain r²SCAN's. The spectrum is of independent electrons on a finer mesh, with the empty bands raised by HSE06's shift. The index is at 633 nm, from ε∞ in a finite field, with that spectrum's dispersion. A defect's absorption can pull a cell's index below √ε∞.", "check_against_measurements": {"summary": "Against measurements on deposited films, at their measured densities, this method's mean error, and its root-mean-square error in a change, were: Young's modulus 15% high and 31% (9 cases, and 4 with no value); index 31% high and 76% (10 cases, and 7 with no value); dielectric constant κ 4% low and 23% (13 cases, and 1 with no value). Over amorphous materials of all sorts, they were 1% high and 2% for 50 bond lengths, and 1% high and 13% for 53 coordination numbers. The index did no better than predicting no change. No formation energy or thermal conductivity was compared.", "properties": {"Young's modulus": {"bar": "missed, with an error in a change of 31%, against a bar of 22% and 143% for predicting no change", "least_change_taken_as_resolved": "37%"}, "dielectric constant κ": {"bar": "missed, with an error in a change of 23%, against a bar of 15% and 40% for predicting no change", "least_change_taken_as_resolved": "27%"}, "mean bond length": {"bar": "missed, with an error in a change of 2.7% among films, against a bar of 2% and 22% for predicting no change", "least_change_taken_as_resolved": "4%"}, "mean coordination number": {"bar": "missed, with an error in a change of 13% (15% among films), against a bar of 10% and 69% for predicting no change", "least_change_taken_as_resolved": "17%"}}, "failed": {"refractive index": "an error in a change of 76%, against a bar of 3.5% and 18% for predicting no change"}}, "atoms_in_the_cell": {"H": 52, "O": 14, "Si": 72}, "density_g_per_cm3": 1.826, "youngs_modulus_gpa": 49.816, "mean_coordination": 3.686, "mean_bond_length_angstrom": 2.186, "formation_energy_ev_per_atom": -0.319, "pressure_gpa": 0.861, "static_dielectric_constant": 7.447, "refractive_index": 2.62, "bulk_modulus_gpa": 31.742, "shear_modulus_gpa": 20.113, "electronic_dielectric_constant": 6.105, "hse06_gap_between_levels_at_gamma_ev": 1.219, "failures": [], "structure_from_the_learned_potential": {"cubic_cell_side_angstrom": 12.786, "positions_angstrom": {"H": [[6.547, 5.572, 0.985], [11.217, 6.905, 10.454], [4.923, 12.432, 4.26], [7.903, 7.132, 4.684], [3.16, 0.671, 8.524], [9.628, 1.325, 10.801], [7.272, 9.23, 2.238], [7.256, 1.63, 2.997], [2.082, 9.785, 7.796], [12.219, 11.084, 10.649], [12.075, 6.204, 12.392], [7.843, 12.632, 4.403], [9.369, 9.674, 0.386], [11.727, 11.432, 1.471], [9.6, 11.56, 2.779], [9.328, 8.34, 10.231], [4.124, 1.236, 1.936], [6.915, 11.403, 3.2], [9.95, 10.563, 4.832], [2.585, 11.874, 3.596], [1.204, 11.767, 6.915], [6.135, 3.489, 7.885], [7.61, 11.323, 0.616], [6.315, 0.978, 11.356], [9.183, 1.874, 8.206], [6.166, 6.865, 2.814], [5.334, 7.096, 9.428], [11.749, 2.284, 10.614], [5.306, 3.246, 4.914], [2.198, 10.43, 12.459], [9.934, 7.018, 0.339], [3.891, 11.667, 1.616], [1.242, 11.568, 1.707], [5.726, 12.565, 0.17], [3.296, 12.399, 6.042], [5.276, 4.674, 3.025], [1.311, 8.657, 11.616], [10.39, 12.004, 8.766], [9.02, 5.606, 11.0], [12.415, 8.738, 2.013], [8.247, 7.55, 1.956], [2.311, 10.851, 10.068], [8.124, 6.856, 8.48], [5.416, 4.734, 9.628], [9.112, 12.588, 6.392], [9.65, 4.298, 0.827], [6.339, 3.438, 1.787], [1.226, 10.156, 4.673], [6.308, 5.701, 11.422], [1.477, 9.15, 1.266], [5.878, 3.273, 11.498], [11.25, 9.039, 11.516]], "O": [[5.936, 9.349, 4.398], [5.884, 11.353, 10.642], [5.46, 9.502, 6.969], [4.931, 10.195, 12.762], [3.471, 9.199, 5.303], [3.793, 8.879, 10.893], [8.411, 10.738, 11.074], [6.343, 11.888, 7.749], [6.505, 8.892, 11.108], [9.894, 12.114, 12.708], [5.198, 7.506, 0.039], [7.918, 10.229, 6.348], [3.576, 12.324, 11.665], [7.312, 9.831, 8.854]], "Si": [[8.945, 2.56, 11.266], [10.26, 2.582, 7.438], [12.773, 12.298, 11.318], [2.371, 3.213, 3.629], [7.552, 5.93, 5.507], [3.13, 6.523, 1.957], [6.224, 0.564, 6.971], [12.714, 3.471, 0.741], [8.816, 10.93, 12.645], [1.527, 6.708, 7.208], [6.318, 10.069, 2.986], [0.015, 5.122, 8.052], [11.408, 12.508, 0.447], [2.966, 3.384, 7.044], [1.504, 12.529, 2.813], [5.078, 8.742, 11.833], [2.099, 8.979, 4.402], [9.543, 10.044, 6.325], [5.581, 5.857, 12.697], [7.594, 2.953, 2.407], [1.364, 8.657, 8.447], [11.236, 1.803, 1.472], [9.262, 2.85, 0.786], [9.548, 2.432, 5.208], [9.986, 4.543, 10.599], [2.165, 2.982, 0.107], [8.597, 4.267, 4.134], [4.441, 0.366, 5.473], [8.15, 0.646, 5.617], [12.654, 12.333, 6.583], [0.67, 3.356, 6.707], [11.027, 11.128, 7.74], [2.635, 8.783, 2.114], [11.809, 9.017, 8.357], [12.009, 4.846, 11.779], [5.842, 2.215, 8.6], [0.918, 4.669, 10.164], [8.967, 6.326, 7.37], [12.432, 4.686, 2.717], [12.35, 12.443, 4.241], [3.374, 5.088, 0.097], [1.002, 7.006, 4.996], [6.733, 10.371, 7.437], [11.18, 8.698, 2.837], [2.277, 8.187, 10.59], [0.179, 3.147, 4.419], [1.936, 2.604, 10.569], [6.708, 2.278, 10.759], [12.36, 1.569, 7.689], [10.479, 7.962, 6.654], [4.518, 5.859, 9.304], [10.451, 4.752, 8.297], [3.506, 2.084, 8.888], [11.306, 1.656, 3.832], [5.19, 6.424, 5.615], [11.484, 7.259, 4.673], [1.688, 5.484, 3.365], [2.691, 1.664, 1.93], [4.371, 10.265, 1.702], [0.016, 1.421, 10.007], [2.154, 11.465, 11.412], [2.713, 5.957, 10.795], [3.622, 5.62, 7.197], [10.771, 10.904, 3.426], [10.384, 5.627, 3.311], [4.988, 6.097, 3.303], [5.009, 8.75, 5.589], [3.982, 2.594, 5.147], [5.044, 11.752, 11.968], [7.058, 10.232, 10.374], [9.681, 7.244, 1.784], [10.803, 8.311, 10.306]]}}, "structure_relaxed_by_dft": {"cubic_cell_side_angstrom": 12.786, "positions_angstrom": {"H": [[6.533, 5.556, 0.949], [11.266, 6.82, 10.318], [4.862, 12.287, 4.288], [7.922, 7.144, 4.686], [3.132, 0.683, 8.565], [9.622, 1.276, 10.885], [7.143, 9.164, 2.232], [7.303, 1.554, 2.939], [2.118, 9.822, 7.698], [12.476, 11.201, 10.732], [12.007, 6.248, 12.392], [7.853, 12.493, 4.474], [9.389, 9.612, 0.462], [11.651, 11.193, 1.75], [9.492, 11.333, 2.711], [9.394, 8.278, 10.209], [4.039, 1.156, 1.824], [6.899, 11.354, 3.175], [9.71, 10.46, 4.904], [2.284, 12.498, 3.585], [1.134, 11.724, 6.821], [6.14, 3.476, 7.814], [8.031, 11.621, 0.575], [6.211, 1.12, 11.42], [9.197, 1.842, 8.23], [6.177, 6.902, 2.823], [5.331, 7.129, 9.316], [11.71, 2.36, 10.444], [5.251, 3.166, 4.762], [2.297, 10.611, 12.419], [9.806, 6.931, 0.372], [3.854, 11.715, 1.746], [1.453, 11.183, 1.924], [5.858, 12.595, 0.422], [3.24, 12.377, 6.087], [5.263, 4.695, 3.015], [1.408, 8.864, 11.58], [10.437, 11.964, 8.831], [8.991, 5.573, 10.967], [12.39, 8.375, 2.089], [8.169, 7.505, 2.041], [2.572, 11.011, 10.047], [8.078, 6.764, 8.548], [5.386, 4.76, 9.608], [9.082, 12.555, 6.51], [9.515, 4.425, 0.765], [6.232, 3.371, 1.831], [1.19, 10.152, 4.711], [6.259, 5.839, 11.383], [1.406, 9.115, 1.206], [5.934, 3.438, 11.399], [11.322, 8.884, 11.572]], "O": [[5.924, 9.374, 4.479], [6.128, 11.457, 10.861], [5.39, 9.436, 7.058], [4.96, 10.265, 0.086], [3.435, 9.14, 5.287], [3.911, 8.96, 10.903], [8.649, 10.701, 11.101], [6.217, 11.852, 7.804], [6.612, 8.973, 11.309], [10.47, 11.859, 12.641], [5.18, 7.561, 0.107], [7.831, 10.158, 6.487], [3.789, 12.459, 11.718], [7.246, 9.849, 8.991]], "Si": [[8.941, 2.542, 11.266], [10.249, 2.534, 7.411], [0.209, 12.495, 11.305], [2.278, 3.082, 3.492], [7.554, 5.943, 5.512], [3.105, 6.558, 1.971], [6.16, 0.502, 6.981], [12.682, 3.482, 0.711], [9.159, 10.947, 12.658], [1.531, 6.73, 7.187], [6.249, 10.034, 3.029], [0.001, 5.129, 7.993], [11.844, 12.565, 0.574], [2.948, 3.35, 6.935], [1.173, 12.528, 2.516], [5.139, 8.825, 11.925], [2.044, 8.971, 4.405], [9.457, 10.028, 6.314], [5.559, 5.919, 12.684], [7.53, 2.924, 2.394], [1.432, 8.712, 8.416], [11.148, 1.83, 1.414], [9.202, 2.955, 0.769], [9.471, 2.375, 5.207], [9.985, 4.527, 10.576], [2.164, 3.067, 0.034], [8.524, 4.22, 4.145], [4.382, 0.298, 5.453], [8.121, 0.551, 5.667], [12.574, 12.274, 6.494], [0.65, 3.366, 6.609], [10.975, 11.099, 7.739], [2.55, 8.81, 2.096], [11.864, 9.033, 8.372], [11.99, 4.891, 11.772], [5.807, 2.223, 8.56], [0.899, 4.791, 10.128], [8.942, 6.302, 7.421], [12.399, 4.691, 2.684], [12.192, 12.349, 4.179], [3.341, 5.183, 0.059], [0.954, 6.965, 4.974], [6.649, 10.323, 7.562], [11.138, 8.573, 2.882], [2.37, 8.342, 10.576], [0.098, 3.094, 4.34], [1.918, 2.738, 10.491], [6.691, 2.342, 10.725], [12.372, 1.549, 7.572], [10.45, 7.96, 6.733], [4.496, 5.893, 9.268], [10.451, 4.711, 8.266], [3.474, 2.118, 8.837], [11.195, 1.603, 3.784], [5.186, 6.41, 5.606], [11.409, 7.168, 4.747], [1.682, 5.427, 3.355], [2.598, 1.564, 1.712], [4.296, 10.304, 1.767], [0.025, 1.512, 9.888], [2.356, 11.657, 11.372], [2.699, 6.088, 10.771], [3.602, 5.587, 7.155], [10.857, 10.848, 3.066], [10.333, 5.557, 3.335], [4.992, 6.124, 3.287], [4.974, 8.732, 5.635], [3.927, 2.516, 5.017], [5.216, 11.858, 12.129], [7.213, 10.269, 10.529], [9.598, 7.18, 1.822], [10.871, 8.248, 10.306]]}}, "run_times": ["melt and quenches on learned NEPs in LAMMPS, and an anneal on PET-MAD-S 1.6, 6 runs (136 to 138 atoms): 6,811 to 7,817 s each on 4 vCPUs (AMD EPYC).", "r²SCAN+rVV10 relaxation in VASP, 6 runs (136 to 138 atoms): 667 to 2,344 s each on 16 vCPUs (AMD EPYC, Intel Xeon).", "r²SCAN response to a field in VASP, 4 runs (136 to 138 atoms): 1,560 to 3,112 s each on 16 vCPUs (AMD EPYC).", "r²SCAN+rVV10 force constants in VASP, 4 runs (136 to 138 atoms): 840 to 1,580 s each on 16 vCPUs (AMD EPYC, Intel Xeon).", "r²SCAN+rVV10 elastic constants in VASP, 6 runs (136 to 138 atoms): 1,095 to 2,507 s each on 16 vCPUs (AMD EPYC, Intel Xeon).", "HSE06 levels in VASP, 4 runs (136 to 138 atoms): 105 to 169 s each on 16 vCPUs (AMD EPYC, Intel Xeon).", "r²SCAN optical spectrum in VASP, 4 runs (136 to 138 atoms): 496 to 952 s each on 16 vCPUs (AMD EPYC, Intel Xeon)."]}